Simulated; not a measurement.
{"formula": "Al2SnO4", "space_group": "Ama2", "property": "Raman spectrum", "method": {"name": "harmonic modes at Γ, from force constants, Born charges and Raman tensors by perturbation theory in r²SCAN, with Placzek's formula for a powder's areas at 532 nm and 300 K, off resonance", "program": "The DFT code, with our own scripts for the modes, their symmetries and their areas", "known_error": "In our tests on 40 insulators, half of 110 measured Raman lines were met within 1.4%, and nine in ten within 7%; the line of largest area was the one that is measured strongest in 8 of 10 crystals (whose spectra we took from memory), and no efficiency was set against a measured one."}, "notes": ["Strongest means of largest area. Widths aren't calculated, and a narrow line may stand taller.", "Only a few kinds of bond are examined in naming a mode's motion, so it may also stretch others.", "Stability away from Γ wasn't calculated.", "The values leave out spin–orbit coupling.", "The remaining notes are on the crystal's structure and ground state.", "The gap in r²SCAN is typically 20 to 30% too narrow, by our tests."], "structure": {"cell": {"a": 8.311, "b": 9.404, "c": 5.036}, "sites": [["Al", "8c", 0.0533, 0.1704, 0], ["Sn", "4b", 0.25, 0.051, 0.4803], ["O", "4a", 0, 0, 0.0947], ["O", "4b", 0.25, 0.1839, 0.1405], ["O", "8c", 0.0666, 0.1977, 0.6534]], "relaxed_in": "r²SCAN", "starting_structure": "a calculated one, made by putting other elements into a structure from the Materials Project or the Crystallography Open Database and relaxing it with the learned potential PET-OMat"}, "values": {"lines_allowed_by_symmetry": 39, "strongest_line_cm-1": 107, "strongest_line_percent_of_area": 38, "strongest_line_efficiency_1e-9_per_cm_per_sr": 120, "total_efficiency_1e-9_per_cm_per_sr": 310, "lines": [{"frequency_cm-1": 72, "symmetry": "B1", "area_percent_of_strongest": 5, "kinetic_energy_and_motion": "O 45%, Al 36%, Sn 19%"}, {"frequency_cm-1": 81, "symmetry": "B2", "area_percent_of_strongest": 16, "kinetic_energy_and_motion": "Sn 73%, O 24%"}, {"frequency_cm-1": 107, "symmetry": "A1", "area_percent_of_strongest": 100, "kinetic_energy_and_motion": "Sn 84%"}, {"frequency_cm-1": 130, "symmetry": "B1", "area_percent_of_strongest": 12, "kinetic_energy_and_motion": "O 62%, Sn 25%"}, {"frequency_cm-1": 133, "symmetry": "A2", "area_percent_of_strongest": 25, "kinetic_energy_and_motion": "Sn 90%"}, {"frequency_cm-1": 143, "symmetry": "A2", "area_percent_of_strongest": 1, "kinetic_energy_and_motion": "O 64%, Al 28%"}, {"frequency_cm-1": 147, "symmetry": "B2", "area_percent_of_strongest": 3, "kinetic_energy_and_motion": "O 59%, Sn 28%"}, {"frequency_cm-1": 185, "symmetry": "A1", "area_percent_of_strongest": 5, "kinetic_energy_and_motion": "Sn 50%, O 37%"}, {"frequency_cm-1": 189, "symmetry": "B2", "area_percent_of_strongest": 2, "kinetic_energy_and_motion": "O 52%, Sn 31%, Al 17%"}, {"frequency_cm-1": 223, "symmetry": "A2", "area_percent_of_strongest": "<1", "kinetic_energy_and_motion": "O 85%"}, {"frequency_cm-1": 240, "symmetry": "A1", "area_percent_of_strongest": 7, "kinetic_energy_and_motion": "O 81%"}, {"frequency_cm-1": 291, "symmetry": "A2", "area_percent_of_strongest": "<1", "kinetic_energy_and_motion": "Al 67%, O 32%"}, {"frequency_cm-1": 298, "symmetry": "B1", "area_percent_of_strongest": "<1", "kinetic_energy_and_motion": "O 60%, Al 35%"}, {"frequency_cm-1": 304, "symmetry": "A1", "area_percent_of_strongest": 2, "kinetic_energy_and_motion": "O 94%"}, {"frequency_cm-1": 309, "symmetry": "B2", "area_percent_of_strongest": "<1", "kinetic_energy_and_motion": "O 57%, Al 33%"}, {"frequency_cm-1": 346, "symmetry": "A2", "area_percent_of_strongest": "<1", "kinetic_energy_and_motion": "O 64%, Al 35%"}, {"frequency_cm-1": 357, "symmetry": "B1", "area_percent_of_strongest": 3, "kinetic_energy_and_motion": "O 71%, Al 28%"}, {"frequency_cm-1": 366, "symmetry": "B2", "area_percent_of_strongest": 2, "kinetic_energy_and_motion": "O 86%"}, {"frequency_cm-1": 376, "symmetry": "A1", "area_percent_of_strongest": 46, "kinetic_energy_and_motion": "O 80%, Al 17%"}, {"frequency_cm-1": 415, "symmetry": "B2", "area_percent_of_strongest": 1, "kinetic_energy_and_motion": "O 68%, Al 30%"}, {"frequency_cm-1": 431, "symmetry": "A1", "area_percent_of_strongest": 3, "kinetic_energy_and_motion": "O 50%, Al 48%"}, {"frequency_cm-1": 445, "symmetry": "B1", "area_percent_of_strongest": 1, "kinetic_energy_and_motion": "Al 55%, O 45%"}, {"frequency_cm-1": 463, "symmetry": "B2", "area_percent_of_strongest": 2, "kinetic_energy_and_motion": "O 78%, Al 18%"}, {"frequency_cm-1": 484, "symmetry": "A2", "area_percent_of_strongest": 4, "kinetic_energy_and_motion": "O 68%, Al 31%"}, {"frequency_cm-1": 519, "symmetry": "A1", "area_percent_of_strongest": 5, "kinetic_energy_and_motion": "O 93%"}, {"frequency_cm-1": 544, "symmetry": "A1", "area_percent_of_strongest": 2, "kinetic_energy_and_motion": "Al 71%, O 29%; stretches Al–O"}, {"frequency_cm-1": 578, "symmetry": "B2", "area_percent_of_strongest": "<1", "kinetic_energy_and_motion": "Al 59%, O 41%"}, {"frequency_cm-1": 624, "symmetry": "A2", "area_percent_of_strongest": 5, "kinetic_energy_and_motion": "Al 74%, O 26%; stretches Al–O"}, {"frequency_cm-1": 627, "symmetry": "B1", "area_percent_of_strongest": 2, "kinetic_energy_and_motion": "Al 59%, O 40%; stretches Al–O"}, {"frequency_cm-1": 630, "symmetry": "A1", "area_percent_of_strongest": 3, "kinetic_energy_and_motion": "Al 75%, O 25%; stretches Al–O"}, {"frequency_cm-1": 683, "symmetry": "B2", "area_percent_of_strongest": "<1", "kinetic_energy_and_motion": "O 57%, Al 43%; stretches Al–O"}, {"frequency_cm-1": 758, "symmetry": "B1", "area_percent_of_strongest": "<1", "kinetic_energy_and_motion": "O 89%; stretches Al–O"}, {"frequency_cm-1": 767, "symmetry": "B1", "area_percent_of_strongest": 1, "kinetic_energy_and_motion": "O 78%, Al 22%; stretches Al–O"}, {"frequency_cm-1": 774, "symmetry": "A2", "area_percent_of_strongest": "<1", "kinetic_energy_and_motion": "O 71%, Al 29%; stretches Al–O"}, {"frequency_cm-1": 783, "symmetry": "A1", "area_percent_of_strongest": "<1", "kinetic_energy_and_motion": "O 72%, Al 28%; stretches Al–O"}, {"frequency_cm-1": 793, "symmetry": "B2", "area_percent_of_strongest": 1, "kinetic_energy_and_motion": "O 73%, Al 27%; stretches Al–O"}, {"frequency_cm-1": 820, "symmetry": "A2", "area_percent_of_strongest": "<1", "kinetic_energy_and_motion": "O 80%, Al 19%; stretches Al–O"}, {"frequency_cm-1": 926, "symmetry": "B1", "area_percent_of_strongest": "<1", "kinetic_energy_and_motion": "O 81%, Al 19%; stretches Al–O"}, {"frequency_cm-1": 934, "symmetry": "B2", "area_percent_of_strongest": "<1", "kinetic_energy_and_motion": "O 80%, Al 20%; stretches Al–O"}], "optical_modes_by_where_symmetry_allows_them": {"Raman": "9A2", "Raman and infrared": "10A1 + 9B1 + 11B2"}, "mean_electronic_permittivity": 3.46}, "ground_state": {"method": "r²SCAN", "program": "dft", "energy_above_hull_meV_per_atom": 82, "magnetic_order": "none"}, "notes_on_the_results": {"notes": ["In the vibration at 107 cm⁻¹, with the largest move of an atom taken as 0.1 Å, the first-order changes of length include 0.00 to +0.02 Å for Al–O (1.73 to 1.79 Å long, and changing most at 1.73) and 0.00 to +0.06 Å for Sn–O (2.12 to 2.23 Å long, and changing most at 2.23).", "For the three strongest lines, the sites with at least 15% of the kinetic energy are: Sn (84%) in the A1 line at 107 cm⁻¹; O2 (38%), O1 (28%) and Al (17%) in the A1 line at 376 cm⁻¹; Sn (90%) in the A2 line at 133 cm⁻¹. An element's sites are numbered in the structure's order.", "Polar modes are given at their transverse frequencies, with only the Raman area that is scattered within about 15 cm⁻¹ of those. Their longitudinal and oblique waves scatter at other frequencies, up to 994 cm⁻¹, and are left out of the lines, the total and the shares."]}, "run_times": {"this_property": ["r²SCAN DFPT Γ-point phonons, permittivity and Born charges with their ground state (14 atoms, 48 k-points, further k-points of its own for the field's response): 66 s on 4 vCPUs (Intel Xeon 6975P-C).", "r²SCAN DFPT Raman tensors and χ⁽²⁾ with their ground state (14 atoms, 18 k-points, 75-point k-mesh for the density and further k-points of its own for the field's response): 44 s on 16 vCPUs (AMD EPYC).", "Together these used 16 vCPU-minutes."]}}